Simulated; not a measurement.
{"formula": "K2SrHgCl6", "space_group": "R3", "property": "Bader charges", "method": {"name": "r²SCAN+rVV10, with Bader's analysis of the density", "program": "our DFT code", "known_error": "In our tests on over 100 crystals, our DFT code's and VASP's mean charges of an element differed by 0.01 e in the median, and by about 0.3 e at most, in perchlorates, where our DFT code's match a calculation with all the electrons."}, "notes": ["A Bader charge is not an oxidation state: in a salt it's usually smaller, and in an alloy it also counts how the atoms share the space.", "Our own script averages the atoms' charges, and gives any maximum of the density on a bond between two like atoms of a non-metal or metalloid to those atoms.", "The values leave out spin–orbit coupling.", "The remaining notes are on the crystal's structure and ground state.", "The gap of a halide in r²SCAN+rVV10 is typically 25 to 35% too narrow, by our tests."], "structure": {"cell": {"a": 7.513, "c": 18.407}, "sites": [["K", "3a", 0, 0, 0], ["K", "3a", 0, 0, 0.4978], ["Sr", "3a", 0, 0, 0.7224], ["Hg", "3a", 0, 0, 0.2218], ["Cl", "9b", 0.0684, 0.3336, 0.2936], ["Cl", "9b", 0.0791, 0.7188, 0.7978]], "relaxed_in": "r²SCAN+rVV10", "starting_structure": "a calculated one from the Alexandria database"}, "values": {"mean_charges_e": {"K": 0.87, "Sr": 1.62, "Hg": 0.99, "Cl": -0.73}, "mean_basin_volumes_Å3": {"K": 22.3, "Sr": 18.6, "Hg": 19.8, "Cl": 35.4}}, "ground_state": {"method": "r²SCAN+rVV10", "program": "our DFT code", "energy_above_hull_meV_per_atom": 64, "magnetic_order": "none"}, "run_times": {"this_property": ["Our DFT code, r²SCAN+rVV10 single point with Bader charges (10 atoms, 5×5×5 k-mesh): 17 s on 4 vCPUs (AMD EPYC)."]}}